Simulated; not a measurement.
{"formula": "TaRu2", "space_group": "Pnma", "property": "relaxed structure and formation energy", "method": {"name": "r²SCAN", "program": "dft", "known_error": "On alloys and other crystals with few anions or none in our tests, it missed measured formation enthalpies by 0.05 eV per atom and volumes by 1.5% on average. Its competing phases and elements may have used any of our builds. Put on one zero, their energies agreed within 0.13 meV per atom in nine of ten, but about one magnetic run in fifty ended in another state."}, "notes": ["A learned potential took the relaxation's first steps, and DFT finished it. No distortion of lower symmetry was looked for, except any that an order of spins or orbitals brings, so the crystal may be unstable against one.", "The values with spin–orbit coupling rest on a further run, with no atom moved. All the others leave it out.", "The hull is built from a list of measured and predicted phases of these elements, in the same method. Most of those were relaxed by a learned potential and then loosely by DFT, which in a few left the potential's cell as it was.", "In our tests the cohesive energies of 22 transition metals missed by 0.4 eV per atom on average, and a compound carries its elements' errors in proportion.", "The states at the Fermi level are averaged over about 0.1 eV.", "A label such as Ru1 counts that element's sites, in the structure's order.", "The formation energy is relative to bcc Ta and hcp Ru."], "values": {"formation_energy_eV_per_atom": -0.316, "energy_above_hull_meV_per_atom": 41, "cohesive_energy_eV_per_atom": 7.17, "band_gap_eV": 0.0, "states_at_fermi_level_per_eV_per_atom": 0.62, "unenhanced_sommerfeld_coefficient_mJ_per_K2_per_mol_of_atoms": 1.45, "density_g_per_cm3": 14.11, "volume_Å3_per_atom": 15.02, "magnetic_order": "none", "formation_energy_with_spin_orbit_eV_per_atom": -0.322, "band_gap_with_spin_orbit_eV": 0.0, "states_at_fermi_level_with_spin_orbit_per_eV_per_atom": 0.62, "dimensions_of_bonding": 3, "is_polar": false, "nearest_neighbours_Å": {"Ta–Ru": 2.61}, "neighbours": {"Ta": "10 Ru at 2.61 to 2.90 Å and 2 Ta at 3.31 Å", "Ru1": "5 Ta (2 at 2.63, 1 at 2.73 and 2 at 2.90 Å) and 8 Ru at 2.71 to 3.05 Å", "Ru2": "5 Ta at 2.61 to 2.76 Å and 8 Ru at 2.73 to 3.05 Å"}, "lowest_mixture_of_other_formulas": [{"formula": "Ta3Ru5", "space_group": "Pbam", "share_of_atoms": 0.889, "formation_energy_eV_per_atom": -0.401, "structure_is_by_analogy": true}, {"formula": "Ru", "share_of_atoms": 0.111}], "energy_above_that_mixture_meV_per_atom": 41}, "structure": {"cell": {"a": 5.366, "b": 4.224, "c": 7.952}, "sites": [["Ta", "4c", 0.1799, 0.25, 0.1042], ["Ru", "4c", 0.0468, 0.25, 0.7726], ["Ru", "4c", 0.1705, 0.25, 0.4394]], "relaxed_in": "r²SCAN", "before_relaxation": {"source": "a calculated one from the Alexandria database", "space_group": "Pnma", "cell": {"a": 5.407, "b": 4.245, "c": 8.024}, "sites": [["Ta", "4c", 0.1803, 0.25, 0.1047], ["Ru", "4c", 0.0486, 0.25, 0.7727], ["Ru", "4c", 0.1697, 0.25, 0.4384]]}}, "notes_on_the_results": {"notes": ["Learned potentials relaxed some other structures of this formula and put them higher, and DFT didn't calculate them. The nearest is in space group P6_3/mmc, and is estimated to lie about 170 meV per atom higher.", "The relaxed crystal is itself among the listed phases, one from Alexandria.", "No lower state came from starting with parallel or opposed spins."]}, "run_times": {"relaxation_and_ground_state": ["The learned potential PET-MAD, first guess at the structure, which DFT may not use (12 atoms): 9 s on 4 vCPUs (Intel Xeon).", "r²SCAN single point, 10 runs (12 atoms): from 8 s (48 k-points, spin-polarised) to 77 s (180 k-points, spin-polarised, light settings) on 4 vCPUs, summing to 4.1 min.", "r²SCAN single point, 2 runs (12 atoms, 180 k-points, spin-polarised, light settings): 12 to 16 s each on 16 vCPUs.", "r²SCAN relaxation (12 atoms, 224 k-points, 7 steps): 9 s on 16 vCPUs (AMD EPYC).", "r²SCAN single point with band energies (12 atoms, 240 k-points, bands at 240 k-points): 3 s on one H100 GPU.", "r²SCAN single point with density of states (12 atoms, 108 k-points, 864-point k-mesh for the density of states): 26 s on 4 vCPUs (Intel Xeon 6975P-C).", "r²SCAN+SOC single point with density of states (12 atoms, 108 k-points, 864-point k-mesh for the density of states): 4 s on one H100 GPU.", "Together these used 29 vCPU-minutes and 7 s of an H100."]}}